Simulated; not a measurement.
{"step": "CH3C(O)NCH2* → CH3C(O)NCH* + H*", "face": "Ru(0001)", "about": "Part of a network of reactions for the thermal atomic layer deposition of Ru on itself. The slab was cut from the crystal at rev-vdW-DF2's lattice (a = 2.711, c = 4.276 Å), and is 6.4 Å thick, with its lowest 50% of atoms held. In rev-vdW-DF2's tests of this slab with Cl, CO and an adatom, a finer k-mesh than the energies' moved an energy of adsorption by up to 0.01 eV (0.5%), a wider cell (where the site was the same) by 0.01 eV (0.6%), and more held layers by 0.07 eV (3.3%), where the percentages are of those energies' mean size.", "method": "Plane-wave PAW DFT in our DFT code. rev-vdW-DF2 made the structures and vibrations, from starts that learned potentials proposed, and r²SCAN+rVV10, optB88-vdW and RPBE are single points on those structures. optB88-vdW is close kin to rev-vdW-DF2, so their agreement shows little, and RPBE has no dispersion, so it binds large fragments too weakly. A star marks what is adsorbed. Each fragment is alone in its cell on a clean face, where a film that grows is crowded and rough. Energies are electronic, with no zero-point energy unless they say so. The slab is Ru64, with its lowest 32 atoms held, in a cell of 1.02 nm² by 25 Å, with a dipole correction. Its k-mesh is 2×2 shifted for structures and 3×3 shifted for energies, which are extrapolated from a Gaussian smearing of 0.2 eV. Each energy had a search for lower electronic states. rev-vdW-DF2's also tested for a magnet, and the other methods have spin only where it found one. Wavenumbers are with the slab held still, so by the reduced mass the stretch of a bond to one of its atoms is too low, by up to about half where that atom is much the lighter. Reactants and products are each at their lowest found, and apart, from runs that aren't among those timed here. Free molecules and solids were relaxed in rev-vdW-DF2 too, in cells and meshes of their own, and each method has one cutoff for them and the slab. Atoms count as bonded within 1.22 times the sum of their covalent radii plus 0.1 Å, and hollows of different stacking aren't told apart.", "search": "The learned potential PET-MAD began 18 scans and 40 guesses with the bonds half made, and refined the lowest, which it also tried at 24 other places. Another learned potential climbed from 32 copies of the lowest tops. DFT tried 2 of the lowest paths, and a lower one may exist. Moves between sites and conformers are taken to be faster than the step. One calculator jumped between all these structures, which is the likely cause of any warning on its trajectory's energy.", "known_errors": ["Against 15 barriers of small molecules on Ru, Rh, Ir and NiAl, derived from measurements (three are those of functionals that match molecular beams, one of them RPBE), the mean absolute error was 0.41 eV (46% of the mean size) in rev-vdW-DF2, 0.50 (55%) in r²SCAN+rVV10, 0.35 (39%) in optB88-vdW and 0.16 (18%) in RPBE. On average rev-vdW-DF2 put the 7 from the gas 0.56 eV (77%) too low, the 5 splittings on the surface 0.29 eV (31%) too low and the 3 recombinations 0.28 eV (22%) too high. In rev-vdW-DF2, 29 differences between them of over 0.2 eV (0.87 on average) were 58% off, and 86% had the right sign. So rev-vdW-DF2 missed our pass mark (0.2 eV and 25%, with differences under 50% off and 85% right in sign). RPBE met it. Trends between faces are barely tested. No measured case had a halogen, a precursor or a large ligand, or was on Mo or a silicide.", "A random 162 steps were searched again on PET-MAD alone, about three times as hard and from another seed. In rev-vdW-DF2 its top was over 0.1 eV lower (about 14% of a typical barrier) in 24, and that much higher in 11. Only 10 of the lower ones were converged saddles that lead to the products, and those were at most 0.5 eV lower.", "As a test of the program alone, VASP made r²SCAN+rVV10 single points on the same structures for 1099 steps of smaller fragments without spin. Its barriers differed from our DFT code's by a mean 0.004 eV (0.6% of their mean size), and by at most 0.03."], "outcome": "The top is a saddle that was converged on DFT's forces, with a negative curvature along its mode. DFT relaxations from its two sides gave the structures before and after it. Those could stop at 0.05 eV/Å, so either may be a shelf and no true minimum.", "top_above_the_reactants_eV": {"rev-vdW-DF2": 0.49, "r²SCAN+rVV10": 0.46, "optB88-vdW": 0.59, "RPBE": 0.55, "range": "0.13 eV, 25% of their mean size (0.13 eV without RPBE)"}, "top_above_the_free_molecule_eV": {"rev-vdW-DF2": -2.43, "r²SCAN+rVV10": -2.81, "optB88-vdW": -2.28, "RPBE": -0.99, "range": "1.82 eV, 86% of their mean size (0.53 eV without RPBE)", "signs": "agree"}, "reaction_energy_eV": {"rev-vdW-DF2": -0.03, "r²SCAN+rVV10": -0.09, "optB88-vdW": 0.07, "RPBE": 0.04, "range": "0.16 eV, of values near zero (0.16 eV without RPBE)", "signs": "differ"}, "rates": {"about": "By transition-state theory, at kT/h over the highest in free energy of the top and the two sides, with no tunnelling, diffusion or count of equivalent paths. Where two fragments meet, a constant is per site, and is to be multiplied by both coverages. The adsorbate's atoms vibrate harmonically on a rigid slab, with imaginary modes and those under 50 cm⁻¹ raised to that, which understates the entropy of what is loosely bound.", "°C": [200, 300, 400], "forward": {"rev-vdW-DF2_zero_point_change_to_the_top_eV": -0.15, "rev-vdW-DF2_prefactor_over_the_top_at_300_°C_per_s": "9.1e+12", "log10_rate_constant_per_s": {"rev-vdW-DF2": [9.2, 9.9, 10.4], "r²SCAN+rVV10": [9.6, 10.2, 10.7], "optB88-vdW": [8.2, 9.1, 9.7], "RPBE": [8.6, 9.4, 10.0], "range": [1.4, 1.1, 1.0], "range_without_RPBE": [1.4, 1.1, 1.0]}}, "backward": {"rev-vdW-DF2_zero_point_change_to_the_top_eV": -0.01, "rev-vdW-DF2_prefactor_over_the_top_at_300_°C_per_s": "1.2e+13", "log10_rate_constant_per_s": {"rev-vdW-DF2": [7.5, 8.5, 9.2], "r²SCAN+rVV10": [7.2, 8.3, 9.0], "optB88-vdW": [7.5, 8.5, 9.2], "RPBE": [7.6, 8.6, 9.3], "range": [0.4, 0.3, 0.3], "range_without_RPBE": [0.3, 0.2, 0.2]}}, "from_the_gas": {"about": "Of an ideal gas that is trapped at every collision, and then either leaves or takes this step, on 15 sites a nm².", "collisions_per_site_and_s_at_10_Pa": [9600.0, 8700.0, 8000.0], "log10_chance_per_collision": {"rev-vdW-DF2": [0.0, 0.0, 0.0], "r²SCAN+rVV10": [0.0, 0.0, 0.0], "optB88-vdW": [0.0, 0.0, 0.0], "RPBE": [0.0, 0.0, 0.0], "range": [0.0, 0.0, 0.0], "range_without_RPBE": [0.0, 0.0, 0.0]}}}, "in_rev-vdW-DF2": {"apart": {"CH3C(O)NCH2*": "C to 1 Ru; N to 2 Ru; O to 1 Ru", "CH3C(O)NCH*": "C to 2 Ru; N to 2 Ru; O to 1 Ru", "H*": "H to 3 Ru"}, "along_the_path": {"before": {"eV_against_the_top_on_the_structures_mesh": -0.22, "parting_C1–H2_Å": 1.15, "bonded": "C to 2 Ru; H to 1 Ru; N to 2 Ru; O to 1 Ru"}, "top": {"eV_against_the_top_on_the_structures_mesh": 0.0, "parting_C1–H2_Å": 1.56, "bonded": "C to 2 Ru; H to 1 Ru; N to 2 Ru; O to 1 Ru"}, "after": {"eV_against_the_top_on_the_structures_mesh": -0.6, "parting_C1–H2_Å": 2.78, "bonded": "C to 2 Ru; H to 3 Ru; N to 2 Ru; O to 1 Ru"}}, "at_the_top": {"bonds_to_the_slab_Å": {"C1–Ru(s)": [2.06, 2.19], "H2–Ru(s)": [1.68], "N4–Ru(s)": [2.13, 2.19], "O10–Ru(s)": [2.17]}, "own_bonds_Å": {"C1–N4": 1.4, "N4–C5": 1.38, "C5–C6": 1.49, "C5–O10": 1.26}, "bader_charge_e": -0.67, "bader_charges_e": {"C1": 0.14, "N4": -1.13, "C5": 1.24, "C6": 0.02, "O10": -1.1}, "work_function_eV": {"clean": 5.3, "with_it": 4.19}, "d_band_centre_of_the_bonded_atoms_when_clean_eV": -1.46, "largest_move_of_a_slab_atom_Å": 0.12, "wavenumbers_cm-1": "820i 49 121 146 161 231 245 267 326 497 523 526 601 641 814 877 977 1000 1152 1196 1271 1344 1406 1422 1499 1776 2945 3007 3009 3066", "structure_Å": "C1 0.00 0.00 1.73; H2 -1.54 0.25 1.74; H3 0.09 -0.65 2.60; N4 0.74 1.19 1.72; C5 1.72 1.56 2.61; C6 1.64 1.13 4.04; H7 0.62 1.25 4.43; H8 2.35 1.72 4.64; H9 1.91 0.07 4.12; O10 2.68 2.25 2.19; Ru(s) -1.27 -0.06 0.11; Ru(s) 1.44 -0.07 0.08; Ru(s) 0.13 2.33 0.02; Ru(s) 2.86 2.36 0.04"}}, "notes": ["No barrier was sought between the gas and its adsorbed state."], "run_times": ["a search for a fragment's poses with the learned potential PET-MAD (74 atoms): 232 s on 16 vCPUs (AMD EPYC).", "a search for a step's saddles with the learned potential PET-MAD (74 atoms): 542 s on 16 vCPUs (AMD EPYC).", "rev-vdW-DF2 search for a saddle and its ends in our DFT code, with the learned potential PET-MAD choosing the steps (74 atoms): 404 s on 16 vCPUs (AMD EPYC).", "rev-vdW-DF2 relaxation of a slab in our DFT code (64 atoms): 29 s on 16 vCPUs (AMD EPYC).", "rev-vdW-DF2 single point on a slab in our DFT code, with a search for lower electronic states, 3 runs (64 to 74 atoms): 18 to 319 s each on 16 vCPUs (AMD EPYC).", "r²SCAN+rVV10 single point on a slab in our DFT code, with a search for lower electronic states, 2 runs (64 to 74 atoms): 115 to 143 s each on 16 vCPUs (AMD EPYC).", "optB88-vdW single point on a slab in our DFT code, with a search for lower electronic states, 2 runs (64 to 74 atoms): 35 to 57 s each on 16 vCPUs (AMD EPYC).", "RPBE single point on a slab in our DFT code, with a search for lower electronic states, 2 runs (64 to 74 atoms): 31 to 41 s each on 16 vCPUs (AMD EPYC).", "searches for saddles and their ends with a learned potential, and not DFT (74 atoms): 20 s on one shared H100.", "rev-vdW-DF2 force constants of an adsorbate by finite differences in our DFT code, 2 runs (74 atoms): 458 to 497 s each on 16 vCPUs (AMD EPYC)."]}